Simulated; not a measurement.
{"formula": "CeFe3B2", "space_group": "Cmmm", "property": "plasma frequency and Fermi velocity", "method": {"name": "r²SCAN", "program": "The DFT code and BoltzTraP2 26.3.1", "known_error": "In our tests on 28 metals, its plasma frequencies missed the measured ones by 13% in the median and were mostly too high, most of all in the magnets Fe and FeSn, at 1.7 and 2.6 times the measured."}, "notes": ["BoltzTraP2 interpolated the bands from 464 irreducible k-points. The sums over the Fermi surface are at 300 K, without spin–orbit coupling. The plasma frequency is Drude's, unscreened. All electrons are taken to have one mean free path λ, which isn't calculated. Correlations that make electrons heavier are left out.", "These are the figures of the magnetic order that is given, and can change much with that order.", "Where Ce's 4f states lie at the Fermi level, their correlation can make the real velocity and plasma frequency far lower.", "The remaining notes are on the crystal's structure and ground state.", "r²SCAN leaves the 4f electron of trivalent Ce at the Fermi level, which can make an insulator a metal. A partly filled 4f shell has several states in r²SCAN, and a calculation can end in one that is up to 0.1 eV per atom above the lowest. r²SCAN puts the magnetic metals Cr, Fe and Co too low in energy beside many of their compounds, so one that has been made can seem unstable, most of all where that element is among its competing phases.", "r²SCAN can give a metal moments that are too large, or that the real one lacks, and can choose the wrong order."], "values": {"plasma_frequency_eV": 3.23, "rms_fermi_velocity_1e5_m_per_s": 2.79, "resistivity_times_mean_free_path_1e-16_ohm_m2": 14.5, "lowest_plasma_frequency_eV": 2.76, "highest_plasma_frequency_eV": 3.76, "resistivity_times_mean_free_path_along_best_axis_1e-16_ohm_m2": 12.2, "resistivity_times_mean_free_path_along_worst_axis_1e-16_ohm_m2": 18.7, "spin_polarisation_of_current_percent": 3}, "structure": {"cell": {"a": 4.984, "b": 9.406, "c": 2.954}, "sites": [["Ce", "2a", 0, 0, 0], ["Fe", "2c", 0.5, 0, 0.5], ["Fe", "4f", 0.25, 0.25, 0.5], ["B", "4i", 0, 0.3413, 0]], "relaxed_in": "r²SCAN", "starting_structure": "a calculated one, made by putting other elements into a structure from the Materials Project or the Crystallography Open Database and relaxing it with the learned potential PET-OMat"}, "ground_state": {"method": "r²SCAN", "program": "dft", "energy_above_hull_meV_per_atom": 100, "magnetic_order": "ferrimagnetic"}, "notes_on_the_results": {"notes": ["The plasma frequency is 3.76 eV along c, 3.08 along a and 2.76 along b, with a root mean square of 3.23.", "The resistivity times λ is 12.2 × 10⁻¹⁶ Ω m² along c, 14.1 along a and 18.7 along b, with a harmonic mean of 14.5.", "The mean plasma frequency is 2.32 eV for the majority spin and 2.25 eV for the minority spin, which add in squares. In these sums the two spins have 0.14 and 0.45 states per eV and atom, with root-mean-square velocities of 4.16 and 2.21 × 10⁵ m/s. With one relaxation time, the current's spin polarisation is 3%, in favour of the majority spin.", "The remaining notes are on the crystal's structure and ground state.", "The crystal's relaxation began in space group P6/mmm with 6 atoms in the primitive cell, and didn't keep that symmetry."]}, "run_times": {"this_property": ["r²SCAN single point with band energies, 3 runs (6 atoms, 1,248 k-points, spin-polarised): from 12 s (bands at 175 k-points) to 19 s (bands at 464 k-points) on 16 vCPUs (Intel Xeon), summing to 49 s.", "BoltzTraP2, band interpolation and Boltzmann transport, 2 runs (6 atoms, 13 bands): 9 s (175 irreducible k-points) and 13 s (464 irreducible k-points) on 4 vCPUs (AMD EPYC).", "Together these used 15 vCPU-minutes."]}}